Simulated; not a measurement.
{"formula": "Mg2Cu5Ga4", "space_group": "Fmmm", "property": "relaxed structure and formation energy", "method": {"name": "r²SCAN", "program": "dft", "known_error": "On alloys and other crystals with few anions or none in our tests, it missed measured formation enthalpies by 0.05 eV per atom and volumes by 1.5% on average. Its competing phases and elements may have used any of our builds. Put on one zero, their energies agreed within 0.13 meV per atom in nine of ten, but about one magnetic run in fifty ended in another state."}, "notes": ["A learned potential took the relaxation's first steps, and DFT finished it. No distortion of lower symmetry was looked for, except any that an order of spins or orbitals brings, so the crystal may be unstable against one.", "The hull is built from a list of measured and predicted phases of these elements, in the same method. Most of those were relaxed by a learned potential and then loosely by DFT, which in a few left the potential's cell as it was.", "In our tests the cohesive energies of 22 transition metals missed by 0.4 eV per atom on average, and a compound carries its elements' errors in proportion.", "The states at the Fermi level are averaged over about 0.1 eV.", "A label such as Cu1 counts that element's sites, in the structure's order.", "The formation energy is relative to hcp Mg, fcc Cu and α-Ga.", "Our list of phases has no other structure of this formula, so none was compared."], "values": {"formation_energy_eV_per_atom": -0.095, "energy_above_hull_meV_per_atom": 103, "cohesive_energy_eV_per_atom": 3.21, "band_gap_eV": 0.0, "states_at_fermi_level_per_eV_per_atom": 0.27, "unenhanced_sommerfeld_coefficient_mJ_per_K2_per_mol_of_atoms": 0.63, "density_g_per_cm3": 6.16, "volume_Å3_per_atom": 15.81, "magnetic_order": "none", "dimensions_of_bonding": 3, "is_polar": false, "nearest_neighbours_Å": {"Cu–Ga": 2.45, "Cu–Cu": 2.49, "Mg–Cu": 2.77}, "neighbours": {"Mg": "4 Cu at 2.77 Å, 8 Ga (4 at 2.96, 2 at 3.12 and 2 at 3.38 Å) and 2 Mg at 3.37 Å", "Cu1": "4 Ga at 2.45 Å and 4 Cu at 2.52 Å", "Cu2": "4 Cu (2 at 2.49 and 2 at 2.52 Å) and 4 Ga at 2.51 Å", "Cu3": "4 Ga at 2.45 Å, 2 Cu at 2.49 Å and 4 Mg at 2.77 Å", "Ga": "5 Cu (3 at 2.45 and 2 at 2.51 Å), 3 Ga (1 at 2.77 and 2 at 2.97 Å) and 4 Mg (2 at 2.96, 1 at 3.12 and 1 at 3.38 Å)"}, "lowest_mixture_of_other_formulas": [{"formula": "Mg2Cu6Ga5", "space_group": "Pm-3", "share_of_atoms": 0.844, "formation_energy_eV_per_atom": -0.191, "structure_is_from": "the Materials Project"}, {"formula": "Mg2Cu3Ga", "space_group": "P6_3/mmc", "share_of_atoms": 0.078, "formation_energy_eV_per_atom": -0.238, "structure_is_from": "Alexandria"}, {"formula": "MgCuGa", "space_group": "Cmcm", "share_of_atoms": 0.078, "formation_energy_eV_per_atom": -0.224, "structure_is_from": "our own calculations"}], "energy_above_that_mixture_meV_per_atom": 103}, "structure": {"cell": {"a": 4.977, "b": 8.781, "c": 15.918}, "sites": [["Mg", "8i", 0, 0, 0.3212], ["Cu", "4a", 0, 0, 0], ["Cu", "8e", 0.25, 0.25, 0], ["Cu", "8f", 0.25, 0.25, 0.25], ["Ga", "16m", 0, 0.1575, 0.1273]], "relaxed_in": "r²SCAN", "before_relaxation": {"source": "a calculated one from the Alexandria database", "space_group": "Fmmm", "cell": {"a": 5.069, "b": 8.879, "c": 16.058}, "sites": [["Mg", "8i", 0, 0, 0.3212], ["Cu", "4a", 0, 0, 0], ["Cu", "8e", 0.25, 0.25, 0], ["Cu", "8f", 0.25, 0.25, 0.25], ["Ga", "16m", 0, 0.1559, 0.1279]]}}, "notes_on_the_results": {"notes": ["No lower state came from starting with parallel spins."]}, "run_times": {"relaxation_and_ground_state": ["The learned potential PET-MAD, first guess at the structure, which DFT may not use (11 atoms): 8 s on 4 vCPUs (AMD EPYC).", "r²SCAN single point, 5 runs (11 atoms): from 14 s (192 k-points, light settings) to 26 s (480 k-points) on 4 vCPUs (Intel Xeon), summing to 1.7 min.", "r²SCAN relaxation, 2 runs (11 atoms): 18 s (480 k-points, 6 steps) and 22 s (320 k-points, 7 steps) on 16 vCPUs (Intel Xeon).", "r²SCAN single point with band energies (11 atoms, 320 k-points, bands at 229 k-points): 18 s on 16 vCPUs (Intel Xeon).", "Together these used 23 vCPU-minutes."]}}